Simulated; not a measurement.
{"formula": "V3O7", "space_group": "I4/mmm", "property": "plasma frequency and Fermi velocity", "method": {"name": "r²SCAN+U (U = 1 eV on V)", "program": "The DFT code and BoltzTraP2 26.3.1", "known_error": "In our tests on 28 metals, its plasma frequencies missed the measured ones by 13% in the median and were mostly too high, most of all in the magnets Fe and FeSn, at 1.7 and 2.6 times the measured."}, "notes": ["BoltzTraP2 interpolated the bands from 288 irreducible k-points. The sums over the Fermi surface are at 300 K, without spin–orbit coupling. The plasma frequency is Drude's, unscreened. All electrons are taken to have one mean free path λ, which isn't calculated. Correlations that make electrons heavier are left out.", "These figures depend on the U, and this method can leave a real Mott insulator metallic.", "These are the figures of the magnetic order that is given, and can change much with that order.", "The remaining notes are on the crystal's structure and ground state.", "r²SCAN+U can choose the wrong magnetic order, or give one to a crystal that really has none.", "A U can give moments to a compound with one d electron that really has none, as it does the metal SrVO₃, and VO₂, whose ions really pair."], "caution": "Some of these results are doubtful; see the notes after them.", "structure": {"cell": {"a": 13.966, "c": 3.577}, "sites": [["V", "2a", 0, 0, 0], ["V", "8h", 0.1829, 0.1829, 0], ["V", "8i", 0.3636, 0, 0], ["O", "2b", 0, 0, 0.5], ["O", "8h", 0.0999, 0.0999, 0], ["O", "8h", 0.2938, 0.2938, 0], ["O", "8j", 0.0939, 0.5, 0], ["O", "16l", 0.093, 0.291, 0]], "relaxed_in": "r²SCAN+U (U = 1 eV on V)", "starting_structure": "a calculated one from the Materials Project"}, "values": {"plasma_frequency_eV": 1.7, "rms_fermi_velocity_1e5_m_per_s": 4.37, "resistivity_times_mean_free_path_1e-16_ohm_m2": 75.3, "lowest_plasma_frequency_eV": 0.14, "highest_plasma_frequency_eV": 2.93, "resistivity_times_mean_free_path_along_best_axis_1e-16_ohm_m2": 25.2, "resistivity_times_mean_free_path_along_worst_axis_1e-16_ohm_m2": null, "spin_polarisation_of_current_percent": 100}, "ground_state": {"method": "r²SCAN+U", "program": "dft", "energy_above_hull_meV_per_atom": 9, "magnetic_order": "ferromagnetic", "kind_of_order_is_decided_in_this_method": false}, "notes_on_the_results": {"notes": ["The plasma frequency is 0.14 eV in the ab plane and 2.93 along c, with a root mean square of 1.70.", "The resistivity times λ is 8800 × 10⁻¹⁶ Ω m² in the ab plane and 25.2 along c, with a harmonic mean of 75.3. A product of over 999 isn't given as a value, since it is only rough, and the k-mesh's noise can make it far too low.", "The mean plasma frequency is 1.70 eV for the majority spin and 0.00 eV for the minority spin, which add in squares. In these sums the two spins have 0.07 and 0.00 states per eV and atom. With one relaxation time, the current's spin polarisation is 100%, in favour of the majority spin.", "A plasma frequency under 0.2 eV may be mostly the k-mesh's noise.", "Its free electrons move almost only along one direction. Such a metal often opens a gap by a Peierls distortion, which needs a larger cell or less symmetry than the relaxation allows.", "The remaining notes are on the crystal's structure and ground state.", "Another structure of this formula, one from the Materials Project in space group C2/c, lies 8 meV per atom below the crystal.", "The magnetic order is undecided, since the lowest states are too close to rank with confidence.", "The gap depends on the order: in r²SCAN+U and on the same k-points, another state, with opposed spins and no net moment, has a gap of 0.62 eV.", "The ground state's Fermi level lies about 1.1 eV above a gap of about 0.6 eV, with 3 electrons between them for every 30 atoms.", "The crystal comes out as a metal with its U, which suits insulators: a U favours moments, and an order of charges or orbitals that would open a gap can be missed."]}, "run_times": {"this_property": ["r²SCAN+U single point with band energies, 5 runs (30 atoms, 320 k-points, spin-polarised): from 43 s (bands at 70 k-points) to 1.8 min (bands at 320 k-points) on 16 vCPUs (AMD EPYC), summing to 7.0 min.", "BoltzTraP2, band interpolation and Boltzmann transport, 3 runs (30 atoms, 7 bands): from 2 s (117 irreducible k-points) to 3 s (288 irreducible k-points) on 4 vCPUs (AMD EPYC), summing to 8 s.", "Together these used 1.9 vCPU-hours."]}}